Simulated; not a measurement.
{"formula": "Ba2LaNbO6", "space_group": "C2/m", "property": "Seebeck coefficient against doping and temperature", "of": {"carriers": "holes"}, "method": {"name": "Boltzmann equation at a constant relaxation time, on r²SCAN's bands with spin–orbit coupling", "program": "The DFT code and BoltzTraP2 26.3.1"}, "notes": ["BoltzTraP2 interpolated the bands from 409 k-points that symmetry leaves distinct, and misses further points near the edges by about 2 meV.", "Each mass is that of one parabolic band with as many holes and the same conductivity or Seebeck coefficient.", "The values without an axis are for grains of all orientations side by side. In so low a symmetry the axes are the conductivity's principal ones, which are found anew at each doping and temperature.", "While one sign of carrier conducts, the coefficient depends on how the relaxation time changes with energy, and not on its length. The second set of values has scattering in proportion to the density of states, which in doped crystals missed measurements by more, nearly always falling short, and sometimes had the wrong sign.", "Doping only moves the Fermi level in the static crystal's bands, which is crude at 10²¹ per cm³. Phonon drag and polarons are left out, and whether the crystal can be so doped or so heated isn't calculated.", "The remaining notes are on the crystal's structure and ground state.", "In a wide-gap oxide of Ti, V, Nb, Ta, Mo or W, the gap in r²SCAN is typically 0 to 15% below the measured edge of absorption, by our tests."], "caution": "Some of these results are doubtful; see the notes after them.", "structure": {"cell": {"a": 10.529, "b": 6.092, "c": 6.171, "beta": 125.13}, "sites": [["Ba", "4i", 0.2478, 0, 0.7407], ["La", "2a", 0, 0, 0], ["Nb", "2d", 0, 0.5, 0.5], ["O", "4i", 0.2738, 0, 0.2012], ["O", "8j", 0.0402, 0.2687, 0.3152]], "relaxed_in": "r²SCAN", "starting_structure": "a measured one from the Crystallography Open Database"}, "values": {"net_doping_per_cm3": [1e+18, 1e+19, 1e+20, 1e+21], "seebeck_coefficient_microvolt_per_K": {"300 K": [756, 558, 360, 168], "600 K": [828, 630, 432, 236], "900 K": [876, 678, 479, 283]}, "seebeck_coefficient_with_scattering_by_density_of_states_microvolt_per_K": {"300 K": [703, 505, 310, 135], "600 K": [791, 593, 395, 202], "900 K": [843, 644, 446, 251]}, "seebeck_coefficient_by_axis_microvolt_per_K": {"best conducting": {"300 K": [753, 555, 358, 167], "600 K": [823, 625, 426, 231], "900 K": [867, 669, 471, 274]}, "second": {"300 K": [765, 566, 368, 173], "600 K": [828, 630, 431, 234], "900 K": [870, 671, 473, 276]}, "third": {"300 K": [745, 547, 349, 158], "600 K": [840, 642, 444, 252], "900 K": [902, 704, 506, 311]}}, "conductivity_over_relaxation_time_1e18_per_ohm_m_s": {"300 K": [0.0096, 0.096, 0.95, 8.6], "600 K": [0.007, 0.07, 0.69, 6.5], "900 K": [0.0056, 0.056, 0.56, 5.4]}, "conductivity_over_relaxation_time_by_axis_1e18_per_ohm_m_s": {"best conducting": {"300 K": [0.012, 0.12, 1.2, 11], "600 K": [0.0085, 0.085, 0.84, 8.0], "900 K": [0.0066, 0.066, 0.66, 6.3]}, "second": {"300 K": [0.011, 0.11, 1.1, 10], "600 K": [0.0081, 0.081, 0.81, 7.7], "900 K": [0.0065, 0.065, 0.64, 6.2]}, "third": {"300 K": [0.0059, 0.059, 0.58, 5.1], "600 K": [0.0042, 0.042, 0.42, 4.0], "900 K": [0.0037, 0.037, 0.37, 3.6]}}, "fermi_level_below_the_valence_band_top_eV": {"300 K": [-0.17, -0.11, -0.05, 0.02], "600 K": [-0.39, -0.27, -0.15, -0.03], "900 K": [-0.64, -0.46, -0.28, -0.09]}, "conductivity_mass_in_electron_masses": {"300 K": [2.9, 2.9, 3.0, 3.3], "600 K": [4.0, 4.1, 4.1, 4.3], "900 K": [5.0, 5.0, 5.0, 5.2]}, "seebeck_mass_in_electron_masses": {"300 K": [7.6, 7.6, 7.6, 7.2], "600 K": [6.7, 6.7, 6.7, 6.5], "900 K": [6.4, 6.4, 6.4, 6.4]}, "highest_power_factor_over_relaxation_time_1e10_W_per_m_K2_s": {"300 K": 24, "600 K": 37, "900 K": 43}, "doping_at_that_power_factor_per_cm3": {"300 K": 9e+20, "600 K": 1e+21, "900 K": 1e+21}, "seebeck_coefficient_at_that_power_factor_microvolt_per_K": {"300 K": 177, "600 K": 236, "900 K": 283}, "gap_of_these_bands_eV": 3.59}, "ground_state": {"method": "r²SCAN", "program": "dft", "energy_above_hull_meV_per_atom": 0, "magnetic_order": "none"}, "notes_on_the_results": {"notes": ["The bands have a gap of 3.59 eV, against a gap of 3.60 eV without spin–orbit coupling. r²SCAN puts empty f bands too low and filled ones too high, so these results would be unreliable if the narrow f bands of La lay near a band edge, which this calculation doesn't tell.", "Within 0.3 eV of their top, the valence bands have maxima at a point near k = (0.69, 0.33, −0.61) (4 valleys), at a point near k = (0.27, 0.39, −0.54) (4 valleys, 0.01 eV lower), at a point near k = (0, 0.38, 0.5) (2 valleys, 0.13 eV lower), at the zone-boundary point k = (0.5, 0.5, −0.5) (2 valleys, 0.14 eV lower) and further off at other points. Here k is in the reciprocal axes of the conventional cell. Valleys with a barrier of under 15 meV between them count as one.", "The highest power factor is sought among the dopings of 10¹⁷ to 10²¹ per cm³ that give the coefficient the carriers' own sign, and leave the Fermi level within 0.5 eV of the gap. At 600 and 900 K it is still rising at one of those limits."], "on_the_method": {"known_error": "In our only tests with gaps over 1 eV in r²SCAN, on three oxides and TiCoSb, whose gaps reach 2.2 eV, it fell short of all 14 measured coefficients, typically by a third."}}, "run_times": {"this_property": ["r²SCAN+SOC single point with band energies, 3 runs (10 atoms, 60 k-points): from 13 s (bands at 81 k-points) to 44 s (bands at 300 k-points) on 16 vCPUs (AMD EPYC), summing to 71 s.", "BoltzTraP2, band interpolation and Boltzmann transport (10 atoms, 14 bands, 409 irreducible k-points): 8 s on 4 vCPUs (AMD EPYC).", "BoltzTraP2, band interpolation and search for valleys (10 atoms, 14 bands, 409 irreducible k-points): 4 s on 4 vCPUs (AMD EPYC).", "Together these used 20 vCPU-minutes."]}}